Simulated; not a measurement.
{"formula": "Sc2HfGaC", "space_group": "P4/mmm", "property": "orbital make-up of the electronic states", "method": {"name": "r²SCAN, with Löwdin's projections of the states", "program": "our DFT code", "known_error": "In our tests on 61 crystals, our DFT code and VASP agreed within 0.05 eV on a centre and 1 point on a share nine times in ten, but another choice of orbitals often changes a share by 10 to 60% of itself, and typically moves a centre by 0.1 eV, or by 0.3 for an early metal's d and 0.7 for a metal's p."}, "notes": ["Our DFT code projects the states on free atoms' orbitals, made orthogonal by Löwdin's method, and our own script averages over energy, so counts and shares are approximate.", "A shell's centre is the mean energy of the middle 80% of its filled states, over all its element's atoms, and its marks are the means around their 10% and 90% points. Its count includes its share of the bonds, so a formally empty shell has one too.", "Energies are from the Fermi level, and states are counted down to −17 eV. A shell may have gaps between its marks, so its centre is a mean and needn't be a level. Weight in a distant band can pull a mark far out, and the centre too.", "Densities of states are of both spins, and are converged to about 5%, except beside narrow peaks and in dips. Those at the Fermi level are averaged over about 0.1 eV, so beside a steep edge they take in its tail.", "The rest of the states lies in shells that aren't named, such as most elements' outer s, or in no orbital, as between the atoms. Most metals' empty p shells aren't projected on, so their neighbours' counts and shares take in part of that weight.", "The d shell of Sc is wide enough to take in part of the neighbours' states, so its weight in the filled states and at the Fermi level can be too high.", "These states are calculated without spin–orbit coupling, which would split Hf 5d."], "values": {"filled_shells": {"Sc 3d": {"electrons_per_atom": 1.8, "centre_eV": -2.33, "lower_mark_eV": null, "upper_mark_eV": -0.5}, "Hf 5d": {"electrons_per_atom": 2.9, "centre_eV": -2.59, "lower_mark_eV": null, "upper_mark_eV": -0.6}, "Ga 4s": {"electrons_per_atom": 1.2, "centre_eV": -6.66, "lower_mark_eV": -7.3, "upper_mark_eV": -4.7}, "Ga 4p": {"electrons_per_atom": 2.8, "centre_eV": -2.06, "lower_mark_eV": -4.2, "upper_mark_eV": -1.3}, "C 2p": {"electrons_per_atom": 3.5, "centre_eV": -3.22, "lower_mark_eV": -4.7, "upper_mark_eV": -1.9}}, "states_at_the_fermi_level_per_eV_per_atom": 0.36, "mean_states_per_eV_per_atom_in_ranges_from_the_fermi_level": {"−1.5 to 0 eV": 0.4, "−0.3 to 0 eV": 0.33, "0 to 0.3 eV": 0.41, "0 to 1.5 eV": 0.65}, "shares_at_the_fermi_level_percent": {"Sc 3d": 54, "Hf 5d": 39, "C 2p": 3, "Ga 4p": 1, "the rest": 4}, "states_at_the_fermi_level_per_eV_per_atom_of_its_element": {"Sc 3d": 0.49, "Hf 5d": 0.7, "Ga 4s": 0.002, "Ga 4p": 0.016, "C 2p": 0.05}}, "structure": {"cell": {"a": 4.435, "c": 4.457}, "sites": [["Sc", "2e", 0, 0.5, 0.5], ["Hf", "1a", 0, 0, 0], ["Ga", "1c", 0.5, 0.5, 0], ["C", "1b", 0, 0, 0.5]], "relaxed_in": "r²SCAN", "starting_structure": "a calculated one from the Alexandria database"}, "ground_state": {"method": "r²SCAN", "program": "our DFT code", "energy_above_hull_meV_per_atom": 65, "magnetic_order": "none"}, "notes_on_the_results": {"notes": ["Part of Sc 3d lies far down, among the s bands, which pull its lower mark down to −6.7 eV, so that isn't given as a value.", "Part of Hf 5d lies far down, among the s bands, which pull its lower mark down to −7.1 eV, so that isn't given as a value.", "Within 1.5 eV of the Fermi level the density of states, per eV and atom and averaged over about 0.1 eV, is highest (1.88) at the upper end of that range. Within 1.5 eV of the Fermi level it is lowest (0.083) at −0.80 eV."]}, "run_times": {"this_property": ["Our DFT code, r²SCAN single point with density of states (5 atoms, 8×8×8 k-mesh, 15×15×15 k-mesh for the density of states): 36 s on 4 vCPUs (AMD EPYC)."]}}